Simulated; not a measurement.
{"material": "amorphous Si₇₃Al₂₇ oxide", "family": "silicate glasses and oxynitrides", "design": {"base": "Si", "second": "Al", "second_percent": 27, "third": null, "third_percent": 0, "fourth": null, "fourth_percent": 0, "nitrogen": 0}, "nominal_atomic_percent": {"Al": 9.42, "O": 65.1, "Si": 25.48}, "method": "One cell of this glass, which learned potentials quenched from the melt and DFT then relaxed. One cell's values scatter about the glass's. Springs kept the hot anions from pairing. So fast a quench leaves more disorder than a real glass has, and the composition may really crystallise or unmix. VASP then calculated the cells in r²SCAN+rVV10 at one k-point, without spin. A cell counts as relaxed if no force is over 0.15 eV/Å. A learned potential proposes how the ions follow a strain or a field, and directions in which it slides are pinned. That can leave one cell's modulus a fifth too high. The moduli are Voigt's averages, an upper bound. Neighbours are counted within 1.32 times the cation's usual distance to its three nearest anions, and their means are over the cations. The mean bond length averages each kind of bond's median. The formation energy is from the elements' crystals and molecules, whose runs had their own cutoff and k-meshes, with no correction. The electrons' responses are plain r²SCAN's. The spectrum is of independent electrons on a finer mesh, with the empty bands raised by HSE06's shift. Tauc's line is fitted where α is 30,000 to 200,000 per cm, and no gap is given where it ends well below the cells' lowest transitions. The index is at 633 nm, from ε∞ in a finite field, with that spectrum's dispersion.", "check_against_measurements": {"summary": "Against measurements on dense films and bulk glasses of oxides and oxynitrides, this method's mean error, and its root-mean-square error in a change, were: density 1% low and 5% (45 cases); Young's modulus 18% low and 21% (29 cases); index 1% high and 3% (34 cases); dielectric constant κ 3% low and 37% (76 cases); Tauc gap 13% low and 23% (31 cases, and 1 with no value). Over amorphous materials of all sorts, they were 1% high and 2% for 50 bond lengths, and 1% high and 13% for 53 coordination numbers. No formation energy or thermal conductivity was compared.", "properties": {"density": {"bar": "met", "least_change_taken_as_resolved": "12%"}, "Young's modulus": {"bar": "missed, with an error in a change of 21% (23% among films), against a bar of 11% and 64% for predicting no change", "least_change_taken_as_resolved": "26%"}, "refractive index": {"bar": "missed, with an error in a change of 4.1% among films, against a bar of 3.5% and 19% for predicting no change", "least_change_taken_as_resolved": "7%"}, "dielectric constant κ": {"bar": "missed, with an error in a change of 37% (45% among films), against a bar of 15% and 90% for predicting no change", "least_change_taken_as_resolved": "57%"}, "Tauc gap": {"bar": "missed, with an error in a change of 23%, against a bar of 9% and 39% for predicting no change", "least_change_taken_as_resolved": "26%"}, "mean bond length": {"bar": "missed, with an error in a change of 2.7% among films, against a bar of 2% and 22% for predicting no change", "least_change_taken_as_resolved": "4%"}, "mean coordination number": {"bar": "missed, with an error in a change of 13% (15% among films), against a bar of 10% and 69% for predicting no change", "least_change_taken_as_resolved": "17%"}}}, "atoms_in_the_cell": {"Al": 8, "O": 64, "Si": 26}, "density_g_per_cm3": 2.371, "youngs_modulus_gpa": 77.917, "mean_coordination": 4.0, "mean_bond_length_angstrom": 1.65, "formation_energy_ev_per_atom": -2.972, "static_dielectric_constant": 4.364, "refractive_index": 1.504, "tauc_gap_ev": 6.707, "bulk_modulus_gpa": 49.719, "shear_modulus_gpa": 31.448, "electronic_dielectric_constant": 2.236, "hse06_gap_between_levels_at_gamma_ev": 6.172, "failures": [], "structure_from_the_learned_potential": {"cubic_cell_side_angstrom": 11.143, "positions_angstrom": {"Al": [[1.675, 5.223, 7.645], [5.232, 9.452, 9.527], [11.004, 10.042, 8.431], [8.712, 6.302, 2.479], [8.551, 8.013, 5.119], [10.743, 7.748, 3.534], [1.083, 1.306, 8.742], [3.835, 10.011, 5.626]], "O": [[2.4, 2.382, 1.637], [10.456, 1.193, 0.601], [10.129, 9.145, 4.501], [9.421, 6.718, 4.164], [11.141, 4.942, 7.618], [2.247, 3.593, 3.996], [9.827, 7.745, 1.971], [0.902, 7.198, 0.617], [2.707, 6.796, 8.081], [2.765, 1.044, 8.652], [3.741, 9.234, 8.642], [4.758, 9.552, 4.299], [8.78, 2.021, 2.726], [8.544, 0.069, 4.489], [5.007, 6.975, 4.057], [7.219, 8.499, 4.192], [11.014, 0.571, 5.087], [2.228, 5.677, 5.993], [4.735, 2.677, 9.145], [6.262, 4.365, 0.289], [5.169, 2.598, 1.901], [7.911, 2.536, 5.191], [3.839, 1.011, 10.991], [1.694, 5.032, 1.919], [10.728, 9.528, 0.364], [0.416, 11.124, 9.781], [3.293, 7.35, 1.497], [2.616, 4.243, 8.714], [10.524, 0.083, 2.737], [0.537, 0.245, 7.405], [1.059, 8.83, 8.143], [4.116, 1.839, 4.342], [5.454, 6.867, 0.048], [5.098, 5.234, 9.225], [6.796, 1.704, 7.404], [1.212, 7.308, 3.208], [3.737, 4.037, 11.14], [6.627, 4.174, 6.877], [4.569, 9.27, 11.099], [4.767, 0.022, 6.527], [8.336, 8.025, 6.81], [9.754, 4.547, 9.796], [1.95, 1.974, 5.99], [0.089, 2.868, 2.563], [6.769, 8.794, 9.018], [9.793, 7.214, 10.476], [7.091, 5.943, 2.81], [7.215, 10.365, 7.114], [7.616, 5.975, 9.934], [3.997, 3.586, 6.196], [3.975, 0.347, 2.299], [9.09, 5.387, 1.054], [1.665, 11.096, 0.959], [5.708, 4.5, 4.507], [4.629, 5.085, 2.247], [9.011, 3.28, 7.53], [2.205, 10.536, 5.456], [4.852, 6.052, 6.523], [3.238, 8.319, 6.341], [0.073, 2.637, 8.852], [5.683, 8.47, 2.086], [5.382, 0.138, 9.006], [6.412, 1.024, 3.484], [9.349, 9.687, 8.518]], "Si": [[2.952, 0.912, 1.179], [7.647, 2.917, 6.761], [7.876, 1.465, 3.978], [4.936, 1.447, 3.016], [6.062, 0.284, 7.402], [1.855, 6.682, 1.844], [5.643, 5.647, 3.375], [6.133, 5.645, 10.415], [7.938, 9.135, 7.929], [9.066, 5.733, 10.625], [1.606, 3.511, 2.507], [3.075, 2.778, 5.127], [1.222, 0.524, 5.942], [10.061, 10.772, 4.221], [3.983, 4.081, 9.514], [5.699, 8.436, 3.696], [0.21, 11.009, 0.253], [4.132, 1.22, 9.433], [3.382, 6.66, 6.462], [10.27, 3.852, 8.428], [4.687, 8.0, 0.911], [4.925, 3.976, 1.112], [5.303, 4.552, 6.062], [2.575, 8.442, 7.982], [10.252, 1.628, 2.162], [10.613, 7.924, 0.515]]}}, "structure_relaxed_by_dft": {"cubic_cell_side_angstrom": 11.132, "positions_angstrom": {"Al": [[1.674, 5.221, 7.628], [5.239, 9.444, 9.533], [10.993, 10.039, 8.422], [8.701, 6.296, 2.483], [8.553, 7.993, 5.116], [10.734, 7.735, 3.537], [1.088, 1.304, 8.719], [3.83, 10.012, 5.617]], "O": [[2.395, 2.375, 1.636], [10.441, 1.193, 0.6], [10.113, 9.128, 4.507], [9.412, 6.701, 4.154], [11.128, 4.957, 7.603], [2.249, 3.597, 3.99], [9.824, 7.736, 1.97], [0.909, 7.201, 0.61], [2.698, 6.788, 8.072], [2.767, 1.035, 8.637], [3.76, 9.212, 8.64], [4.774, 9.557, 4.304], [8.761, 2.004, 2.721], [8.53, 0.067, 4.5], [4.997, 6.976, 4.052], [7.226, 8.483, 4.187], [10.998, 0.578, 5.074], [2.229, 5.679, 5.975], [4.736, 2.672, 9.129], [6.249, 4.366, 0.29], [5.156, 2.59, 1.905], [7.905, 2.543, 5.184], [3.836, 1.013, 10.979], [1.684, 5.026, 1.907], [10.707, 9.523, 0.353], [0.412, 11.126, 9.763], [3.298, 7.338, 1.498], [2.615, 4.239, 8.694], [10.507, 0.07, 2.733], [0.541, 0.236, 7.39], [1.064, 8.829, 8.149], [4.1, 1.831, 4.346], [5.451, 6.874, 0.041], [5.091, 5.233, 9.214], [6.804, 1.689, 7.394], [1.215, 7.306, 3.203], [3.727, 4.023, 11.124], [6.621, 4.166, 6.88], [4.555, 9.282, 11.099], [4.751, 0.036, 6.525], [8.321, 7.995, 6.807], [9.757, 4.543, 9.786], [1.939, 1.981, 5.991], [0.087, 2.856, 2.572], [6.771, 8.774, 9.032], [9.788, 7.207, 10.456], [7.078, 5.939, 2.798], [7.191, 10.326, 7.106], [7.613, 5.968, 9.921], [3.991, 3.588, 6.202], [3.966, 0.335, 2.302], [9.083, 5.39, 1.056], [1.661, 11.075, 0.954], [5.696, 4.5, 4.509], [4.609, 5.077, 2.248], [9.004, 3.281, 7.527], [2.202, 10.533, 5.431], [4.853, 6.058, 6.526], [3.24, 8.323, 6.341], [0.089, 2.64, 8.819], [5.684, 8.467, 2.085], [5.381, 0.134, 9.0], [6.398, 1.021, 3.497], [9.34, 9.679, 8.502]], "Si": [[2.947, 0.905, 1.179], [7.644, 2.913, 6.758], [7.863, 1.461, 3.982], [4.924, 1.439, 3.022], [6.055, 0.276, 7.394], [1.858, 6.674, 1.84], [5.631, 5.641, 3.37], [6.128, 5.646, 10.402], [7.929, 9.108, 7.928], [9.064, 5.725, 10.612], [1.601, 3.507, 2.504], [3.069, 2.783, 5.128], [1.218, 0.53, 5.927], [10.043, 10.757, 4.221], [3.978, 4.075, 9.498], [5.703, 8.434, 3.694], [0.206, 11.001, 0.243], [4.133, 1.214, 9.421], [3.381, 6.663, 6.452], [10.266, 3.857, 8.412], [4.682, 8.002, 0.912], [4.913, 3.966, 1.113], [5.299, 4.552, 6.066], [2.579, 8.437, 7.986], [10.237, 1.621, 2.163], [10.602, 7.919, 0.51]]}}, "run_times": ["melt and quench on the learned potential PET-MAD-S 1.6 (with VASP's single points, to correct its pressure) (103 atoms): 8,175 s on 4 vCPUs (AMD EPYC).", "r²SCAN+rVV10 relaxation in VASP, 6 runs (98 to 103 atoms): 189 to 443 s each on 16 vCPUs (AMD EPYC, Intel Xeon).", "r²SCAN response to a field in VASP, 4 runs (98 to 103 atoms): 607 to 1,367 s each on 16 vCPUs (AMD EPYC, Intel Xeon).", "r²SCAN+rVV10 force constants in VASP, 4 runs (98 to 103 atoms): 367 to 532 s each on 16 vCPUs (AMD EPYC, Intel Xeon).", "r²SCAN+rVV10 elastic constants in VASP, 6 runs (98 to 103 atoms): 627 to 1,026 s each on 16 vCPUs (AMD EPYC, Intel Xeon).", "HSE06 levels in VASP, 4 runs (98 to 103 atoms): 103 to 139 s each on 16 vCPUs (AMD EPYC, Intel Xeon).", "r²SCAN optical spectrum in VASP, 4 runs (98 to 103 atoms): 355 to 432 s each on 16 vCPUs (Intel Xeon).", "melt and quench on the learned potential PET-MAD-S 1.6, 5 runs (98 to 103 atoms): 3,078 to 7,150 s each on 4 vCPUs (AMD EPYC, Intel Xeon).", "r²SCAN response to a field in VASP (again, by damped steps, as the Born charges had missed their sum rule), 3 runs (98 to 103 atoms): 985 to 2,773 s each on 16 vCPUs (AMD EPYC, Intel Xeon)."]}